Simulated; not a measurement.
{"property": "capture of carriers at a defect's level", "host": "α-quartz SiO₂", "formula": "SiO2", "space_group": "P3_221", "defect": "B on a site of Si next to P on a site of Si", "symbol": "B_Si–P_Si", "level": "(-1/-2)", "method": "Every value is calculated by DFT, and not measured, in our plane-wave PAW DFT code. Each is under its method's name: the screened hybrid HSE06; DD-r²SCAN, which is r²SCAN with a share of 1/ε∞ = 0.417 of unscreened exact exchange; the middle-range hybrid HISS; or plain r²SCAN, whose gap is too narrow. The cell has 144 sites, on r²SCAN's lattice, with one mean-value k-point and smooth cutoffs centred on 510 eV (HSE06 and HISS) and 540 eV (DD-r²SCAN and r²SCAN). Each charge's start came from a search of many sites, shapes and spins in r²SCAN and HSE06, on an earlier build. HSE06 relaxed those starts. To find two states that a downhill path joins, one charge's structure is then given the other charge and relaxed. Each method relaxed both states at those spins, and followed each along the line through the minima, with closed shells kept unpolarised. Lower electronic states were searched for at both minima's structures, and not at the other points. The points take a looser SCF tolerance than the default, which moved a test's energy by under 0.2 meV. Where the carrier leaves its orbital on the defect, the difference of the two curves is extended as a straight line. Levels have Kumagai and Oba's correction (Phys. Rev. B 89, 195205), and count from that method's own band edges. The ions beyond the cell are added, as a second vibration that a point charge displaces, to the relaxation energies, Huang–Rhys factors, light, barriers and cross-sections. Cross-sections follow Alkauskas, Yan and Van de Walle (Phys. Rev. B 90, 075202), on each method's anharmonic curves. All take HSE06's electron–phonon coupling with the bands within 26 meV of the edge, uncorrected for the cell's charge, and a point charge's Sommerfeld factor at HSE06's harmonic mean mass. That analysis is by our own code. There is no spin–orbit coupling, dispersion term, vibrational entropy or narrowing of the gap by vibrations.", "lab_check": {"result": "This kind missed most of the marks that were set before it was compared with measurements. Only its levels passed. The figures are HSE06's, mostly for Si, Ge and GaN, and no gate oxide or silicon nitride was checked.", "levels": "Passed in HSE06 and DD-r²SCAN, and missed in the other two. 55 of 57 were found, and missed by 0.13 eV on average (10% of the gap), and by up to 0.67. DD-r²SCAN's missed by 0.13, HISS's by 0.18 and r²SCAN's by 0.28. Differences within a host missed by 0.14 eV, which is 90% of their mean size, though those over 0.2 eV had the right sign in 93% of pairs. The only three in oxides (Ga₂O₃ and ZnO) were all about 0.4 eV too shallow (34 to 71% of their depth). HSE06's gaps of GaN and AlN are 8% too narrow, and the other hybrids' 5 to 16% too wide. Oxides' gaps may be further off.", "relaxation_energies": "Missed. 20 were too large by 0.17 eV on average (53% of the measured mean), as an offset and not a factor, and the other hybrids' were larger still. In GaN about 0.07 eV of that comes from how the measured ones are defined. Changes within a host were good to 28%, and those over 0.1 eV had the right sign in 96% of pairs. Ten phonon energies were 37% too low, largely as they leave out the ions beyond the cell.", "light": "Missed. All 16 energies were too low, by 0.45 eV on average (17%; DD-r²SCAN's missed by 12% and HISS's by 11%) and by up to 1.3 in ZnO, though changes over 0.2 eV within a host all had the right sign. Ten widths in GaN were within 11% on average, but their order was unreliable.", "cross_sections": "Missed badly. 30 of 44 got a value. The 16 that release under three times their relaxation energy were off by a median factor of 10, and by up to 10⁵. The other 14 were off by a median factor of about 6,000, and by up to 10¹⁰ or more, nearly all too low, as were all 7 at attractive centres.", "barriers": "Missed. The cross-sections' own had a value for only 11, which missed by 0.02 eV on average, or as much as their size. Of the 16 classical barriers on the curves, 8 were under 0.1 eV, and the rest were 0.12 to 2.3 eV. So a high barrier or a small cross-section here doesn't show that the real capture is slow."}, "known_error": "A random sample, of 69 levels of 25 defects, was repeated in HSE06 in a cell about twice as large, at one k-point. In gaps over 2 eV the levels moved by 0.3% of the gap on average, the relaxation energies by 1.5% of their mean and the barriers by 5% of theirs. In narrower gaps those were 1.3%, 7% and 27%, the last mostly in a few cases. Cross-sections typically moved under twofold, but at worst by over 10⁵ (in Ge). By the later, fuller set of those repeats, about one in nine distances between the minima, and one in seven Huang–Rhys factors, moved by 10% or more. Searching 26 crossings in all coordinates changed their barriers by about 20% of their mean, and lowered 5 by over 0.1 eV. In a small cell, VASP's HSE06 repeated 172 sums of the two relaxation energies to 0.3% of their mean in the wider gaps, and to 0.5% in the narrower. In one more it ended in another electronic state, and was 55% higher. A barrier that rests on an extended curve is rough. Searching 61 defects again, with three times the random moves, found a lower state at 7 of their 183 stable charges (4%).", "definitions": "Q is the mass-weighted distance along the straight line from the higher charge's minimum (x = 0) to the lower's (x = 1). A charge's relaxation energy is its energy at the other's structure above its own minimum. Its phonon energy is from the cell's curvature along Q about that minimum, and its Huang–Rhys factor counts the phonons in its relaxation. A barrier on the curves is the least classical energy at which the two states meet, with the carrier at its band's edge. Tunnelling or a crossing off the line can make a real activation energy far lower, and a repulsive centre's field adds to it. Marcus's is (released − λ)²/4λ, for the mean relaxation energy λ, where the two are within twofold. A capture is inverted if it releases more than the final charge's relaxation energy. Light's energies are vertical ones, between the level and that band's edge. They're given where they lie in the gap and both charges keep the carrier on the defect, and don't show that it glows. A width is at half height, for a Gaussian. It takes one vibration along the line for all those in the cell, and so is narrower than they would give wherever soft and stiff ones both take part. A cross-section is for direct capture by many phonons alone, into one final structure, and is the coefficient over √(3kT/m), with the density-of-states mass. It leaves out capture through excited or hydrogen-like states, other vibrations, Auger capture and light, so a real one can be far larger. The carrier is taken to be in its band, though many oxides trap holes by themselves. A host's atom between the sites, with an empty site beside it, has sometimes just swung aside by about 1 Å, with its bonds whole. A small v is a vacancy.", "notes_with_values_in_HSE06_unless_they_name_another_method": ["Some of these results are doubtful; see the notes after them."], "band_gap_eV": {"HSE06": 7.82, "DD-r²SCAN": 10.58, "HISS": 8.97, "r²SCAN": 6.61}, "level_above_valence_band_eV": {"HSE06": 5.83, "DD-r²SCAN": 7.76, "HISS": 6.66, "r²SCAN": 5.02}, "distance_between_the_minima_u½Å": {"HSE06": 7.74, "DD-r²SCAN": 8.1, "HISS": 7.96, "r²SCAN": 7.61}, "longest_move_of_an_atom_Å": {"HSE06": 1.32, "DD-r²SCAN": 1.37, "HISS": 1.35, "r²SCAN": 1.28}, "part_of_each_relaxation_energy_from_ions_beyond_the_cell_eV": 0.33, "states": [{"charge": -1, "net_spin_μB": 1, "structure_in_HSE06": "One P lies 0.30 Å from a 4-fold site of Si, with 4 O at 1.58 to 1.78 Å. One B lies on a 4-fold site of Si, with 4 O at 1.45 to 1.50 Å. Those two atoms are 2.87 Å apart.", "relaxation_energy_eV": {"HSE06": 2.93, "DD-r²SCAN": 3.29, "HISS": 3.2, "r²SCAN": 2.74}, "phonon_energy_meV": {"HSE06": 41, "DD-r²SCAN": 46, "HISS": 44, "r²SCAN": 39}, "Huang_Rhys_factor": {"HSE06": 66.0, "DD-r²SCAN": 68.0, "HISS": 67.0, "r²SCAN": 64.0}}, {"charge": -2, "net_spin_μB": 0, "structure_in_HSE06": "One O lies between the sites, with 2 Si at 1.61 to 1.82 Å. One P lies 0.31 Å from a 4-fold site of Si, with 3 O at 1.56 to 1.67 Å. One B lies on a 4-fold site of Si, with 4 O at 1.45 to 1.48 Å. A 2-fold site of O is empty, 1.52 Å from the O, 1.66 Å from the P and 4.22 Å from the B. Of the host's other atoms, these have drawn together: Si–Si from 3.06 to 2.49 Å.", "relaxation_energy_eV": {"HSE06": 2.82, "DD-r²SCAN": 3.05, "HISS": 3.05, "r²SCAN": 2.6}, "phonon_energy_meV": {"HSE06": 53, "DD-r²SCAN": 54, "HISS": 54, "r²SCAN": 51}, "Huang_Rhys_factor": {"HSE06": 50.0, "DD-r²SCAN": 53.0, "HISS": 53.0, "r²SCAN": 47.0}}], "electron_capture": {"reaction": "B_Si–P_Si(-1) + e⁻ → B_Si–P_Si(-2)", "centre": "repulsive", "energy_released_eV": {"HSE06": 2.0, "DD-r²SCAN": 2.82, "HISS": 2.32, "r²SCAN": 1.59}, "barrier_on_the_curves_eV": {"DD-r²SCAN": 0.01}, "Marcus's_barrier_eV": {"HSE06": 0.07, "DD-r²SCAN": 0.01, "HISS": 0.05, "r²SCAN": 0.11}, "absorbed_light_that_frees_the_carrier_eV": {"HSE06": 4.93, "DD-r²SCAN": 6.11, "HISS": 5.52, "r²SCAN": 4.33}, "doubts_on_the_cross_section": "A point charge overstates the repulsion of so heavy or weakly screened a carrier.", "direct_multiphonon_cross_section_at_300_K_cm²": {"HSE06": 3.5e-21, "DD-r²SCAN": 5e-19, "HISS": 1.8e-20, "r²SCAN": 9.5e-23}, "its_range_among_the_hybrids_in_decades": 2.2, "in_HSE06": {"coupling_eV_per_u½Å": 0.014, "coupling_taken_at": "B_Si–P_Si(-2)", "Sommerfeld_factor_at_300_K": 3.5e-05, "coefficient_at_300_K_cm³_per_s": 5.8e-14, "cross_section_cm²": {"150 K": 1.7e-23, "450 K": 4.8e-20}, "its_activation_energy_near_300_K_eV": 0.18}}, "hole_capture": {"reaction": "B_Si–P_Si(-2) + h⁺ → B_Si–P_Si(-1)", "centre": "attractive", "energy_released_eV": {"HSE06": 5.83, "DD-r²SCAN": 7.76, "HISS": 6.66, "r²SCAN": 5.02}, "barrier_on_the_curves_eV": {"HSE06": "over 2.5", "DD-r²SCAN": "over 2.5", "HISS": "over 2.5", "r²SCAN": "over 2.5"}, "Marcus's_barrier_eV": {"HSE06": 0.76, "DD-r²SCAN": 1.66, "HISS": 1.0, "r²SCAN": 0.52}, "emitted_light_eV": {"HSE06": 2.9, "DD-r²SCAN": 4.47, "HISS": 3.45, "r²SCAN": 2.28}, "its_width_at_0_K_eV": {"HSE06": 0.51, "DD-r²SCAN": 0.5, "HISS": 0.51, "r²SCAN": 0.51}, "doubts_on_the_cross_section": "An attractive centre often captures much faster through its hydrogen-like states.", "direct_multiphonon_cross_section_at_300_K_cm²": {"HSE06": "under 1e-24", "DD-r²SCAN": "under 1e-24", "HISS": "under 1e-24", "r²SCAN": 2.6e-22}, "in_HSE06": {"coupling_eV_per_u½Å": 0.018, "coupling_taken_at": "B_Si–P_Si(-1)", "Sommerfeld_factor_at_300_K": 130.0}}, "agreement_between_methods": {"the_level_lies": {"in the gap's upper half": "HSE06, DD-r²SCAN, HISS and r²SCAN"}, "the_lower_barrier_on_the_curves_is": {"the electron's": "HSE06, DD-r²SCAN, HISS and r²SCAN"}, "the_electron's_capture_is": {"not inverted": "HSE06, DD-r²SCAN, HISS and r²SCAN"}, "the_hole's_capture_is": {"inverted": "HSE06, DD-r²SCAN, HISS and r²SCAN"}, "range_of_λ_among_the_hybrids_as_percent_of_its_mean": 10}, "atoms_in_HSE06": {"orbital_that_takes_the_carrier": "By Löwdin's projections at x = 0.5 and one k-point, which can make like atoms differ, it has 42% on P1 (mostly s), 28% on O7 (mostly p) and 13% on O4 (mostly p), and 1% on the half of the atoms that is furthest from the defect.", "bonds_and_near_distances_that_change_most_Å_from_-1_to_-2": ["Si2–O7 3.358 → 1.816", "O7–P1 1.782 → 3.008", "O4–O7 3.29 → 4.39", "Si1–Si2 3.016 → 2.492", "Si2–O8 1.611 → 1.728", "Si2–O10 1.611 → 1.727", "O9–Si2 1.611 → 1.679"], "columns": "atom | place at x = 0, in Å from the defect's middle | move to x = 1, in Å | moments at x = 0 and 1, in μB | Bader charges likewise", "nearest_atoms": ["P1 | 1.23 0.05 -0.73 | 0.02 0.05 0.03 | 0.46 0.00 | 3.03 2.39", "B1 | -1.23 -0.05 0.73 | 0.03 -0.02 0.05 | 0.01 0.00 | 2.46 2.47", "O1 | -2.27 0.60 -0.04 | 0.11 -0.06 -0.08 | 0.01 0.00 | -1.65 -1.65", "O2 | -0.79 0.85 1.79 | -0.09 0.01 0.07 | 0.00 0.00 | -1.66 -1.66", "O3 | -1.66 -1.32 1.33 | -0.04 -0.01 0.02 | 0.00 0.00 | -1.65 -1.65", "O4 | -0.20 -0.42 -0.28 | 0.17 -0.05 0.25 | 0.18 0.00 | -1.54 -1.60", "O5 | 0.98 1.42 -1.54 | -0.22 0.01 0.01 | 0.03 0.00 | -1.63 -1.64", "O6 | 1.40 -0.97 -1.98 | -0.03 0.05 -0.04 | 0.02 0.00 | -1.63 -1.62", "O7 | 2.98 0.33 -0.56 | 1.28 -0.25 -0.17 | 0.21 0.00 | -1.54 -1.65", "Si1 | 3.85 -0.07 0.74 | 0.40 -0.13 0.11 | 0.03 0.00 | 3.33 3.31", "O8 | 5.37 -0.31 0.24 | 0.51 -0.07 0.59 | 0.01 0.00 | -1.68 -1.67", "O9 | 5.81 1.54 -1.60 | 0.21 0.01 -0.02 | 0.00 0.00 | -1.68 -1.66", "Si2 | 6.31 0.15 -0.98 | -0.23 -0.07 0.16 | 0.00 0.00 | 3.35 3.33", "O10 | 7.80 0.35 -0.40 | -0.03 -0.10 -0.11 | 0.00 0.00 | -1.68 -1.66"]}, "curves_in_HSE06": {"columns": "x | Q in u½Å | the cell's energy in eV above its own minimum, of B_Si–P_Si(-1) | of B_Si–P_Si(-2). Brackets mark a point that the curve leaves out, as one charge's electrons are changing their state there or before it, and a dash one that wasn't obtained.", "points": ["-0.35 | -2.72 | 2.665 | (5.947)", "-0.28 | -2.17 | 1.457 | (4.691)", "-0.20 | -1.58 | 0.647 | (3.770)", "-0.13 | -1.02 | 0.233 | 3.191", "0.00 | 0.00 | 0.000 | 2.491", "0.10 | 0.77 | 0.088 | 2.096", "0.20 | 1.55 | 0.303 | 1.763", "0.30 | 2.32 | 0.592 | 1.484", "0.40 | 3.10 | 0.922 | 1.248", "0.50 | 3.87 | 1.266 | 1.033", "0.60 | 4.64 | 1.599 | 0.817", "0.70 | 5.42 | 1.897 | 0.583", "0.80 | 6.19 | 2.146 | 0.336", "0.90 | 6.97 | 2.356 | 0.111", "1.00 | 7.74 | 2.599 | 0.000", "1.12 | 8.68 | 3.237 | 0.318", "1.16 | 8.98 | 3.627 | 0.629", "1.22 | 9.45 | 4.567 | 1.461", "1.27 | 9.86 | 5.864 | 2.680"]}, "host_crystal": {"primitive_cell_Å": ["4.9192 0.0000 0.0000", "-2.4596 4.2602 0.0000", "0.0000 0.0000 5.4160"], "supercell_matrix": [[-2, 1, 0], [-2, -3, 0], [2, 1, 2]], "nearest_image_Å": 13, "means_over_directions_in_r²SCAN": {"optical_permittivity": 2.4, "static_permittivity": 4.5, "mean_longitudinal_optical_phonon_meV": 124}, "masses_of_one_band_and_valley_in_HSE06": {"electron": {"density_of_states": 0.49, "harmonic_mean": 0.49}, "hole": {"density_of_states": 4.2, "harmonic_mean": 3.0}}}, "notes_on_the_results": {"notes_with_values_in_HSE06_unless_they_name_another_method": ["This B_Si–P_Si(-1) lies 0.26 eV above the lowest that was found at that charge, and so is metastable. The level between the two charges' lowest states is at 6.09 eV from the valence band's edge.", "B_Si–P_Si(-1) is never the lowest charge (a negative U), by at least 0.73 eV: 0 and -2 are equal at 6.81 eV from the valence band's edge.", "In the search for starts this pair at -2 lay above its separated parts at every Fermi level, so there it isn't bound, and would last only while they can't move.", "In HSE06, HISS and r²SCAN the bound on the hole's barrier holds only on this straight line. Two parabolas with the mean relaxation energy would cross at under half that height, so a bent path may be far lower.", "In HSE06, DD-r²SCAN, HISS and r²SCAN an atom moves by over 0.6 Å, so one straight vibration describes the change only roughly.", "A level that involves a strongly relaxed state can depend on the cell. "]}, "run_times": ["HSE06 relaxation and search for lower electronic states in our DFT code, 4 runs (144 atoms): 18 to 34 s each on one H100.", "HSE06 in our DFT code: both charges' relaxations, the points of both curves, and the searches for lower electronic states (144 atoms): 217 s on one H100.", "HSE06 relaxation of the perfect supercell, and band edges in the primitive cell, in our DFT code (144 atoms): 15 s on one H200.", "HSE06 electron–phonon couplings with the band edges in our DFT code (144 atoms): 103 s on one H100.", "DD-r²SCAN in our DFT code: both charges' relaxations, the points of both curves, and the searches for lower electronic states (144 atoms): 255 s on one H100.", "DD-r²SCAN relaxation of the perfect supercell, and band edges in the primitive cell, in our DFT code (144 atoms): 14 s on one H200.", "HISS in our DFT code: both charges' relaxations, the points of both curves, and the searches for lower electronic states (144 atoms): 294 s on one H100.", "HISS relaxation of the perfect supercell, and band edges in the primitive cell, in our DFT code (144 atoms): 24 s on one H200.", "r²SCAN in our DFT code: both charges' relaxations, the points of both curves, and the searches for lower electronic states (144 atoms): 768 s on 32 vCPUs (Intel Xeon 6975P-C).", "r²SCAN relaxation of the perfect supercell, and band edges in the primitive cell, in our DFT code (144 atoms): 10 s on 32 vCPUs (AMD EPYC)."]}